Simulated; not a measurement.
{"formula": "CaAu2GaAl", "space_group": "P4/nmm", "property": "Mössbauer parameters", "of": {"nucleus": "197Au"}, "method": {"name": "r²SCAN", "program": "dft", "known_error": "Those of linear gold(I) were 11 to 38% too small, and those of square-planar gold(III) up to 1.9 mm/s off, most of all where the measured one is near zero."}, "notes": ["Spin–orbit coupling is left out, which can move the gradients at and beside Au. In our tests it moved some heavy elements' by next to nothing, and Bi's in Bi₂Se₃ by over half.", "The line was fitted to shifts from −1.47 to +2.45 mm/s, so one outside that range may be further off."], "caution": "Some of these results are doubtful; see the notes after them.", "values": {"sites": {"Au1": {"isomer_shift_mm_per_s": null, "quadrupole_splitting_mm_per_s": 0.36, "Vzz_1e21_V_per_m2": 3.39, "asymmetry": 0, "Vzz_axis": "along c"}, "Au2": {"isomer_shift_mm_per_s": null, "quadrupole_splitting_mm_per_s": 0.12, "Vzz_1e21_V_per_m2": 1.17, "asymmetry": 0, "Vzz_axis": "along c (towards a neighbouring Ga)"}}}, "structure": {"origin_choice": 2, "cell": {"a": 4.342, "c": 10.697}, "sites": [["Ca", "2c", 0.25, 0.25, 0.2455], ["Au", "2a", 0.75, 0.25, 0], ["Au", "2c", 0.25, 0.25, 0.6309], ["Ga", "2c", 0.25, 0.25, 0.8672], ["Al", "2b", 0.75, 0.25, 0.5]], "relaxed_in": "r²SCAN", "starting_structure": "a calculated one from the Open Quantum Materials Database"}, "ground_state": {"method": "r²SCAN", "program": "dft", "energy_above_hull_meV_per_atom": 0, "magnetic_order": "none"}, "notes_on_the_results": {"notes": ["The parameters are for atoms at rest. Velocities are for the γ ray of 77.3 keV. The splitting has the sign of eQVzz, for the ground level's tabulated quadrupole moment Q of +547 mb (Stone, IAEA, INDC(NDS)-0833, 2021). A site's number counts its element's sites in the structure's order.", "At Au1 the isomer shift comes out as +3.44 mm/s.", "At Au2 the isomer shift comes out as +5.49 mm/s.", "At Au2, a coarser mesh of k-points changes the quadrupole splitting by 0.02 mm/s.", "By Löwdin's projections in the DFT code, Au1's d orbitals hold 9.61 electrons, and dxy + dx²−y² − (dxz + dyz)/2 − dz² is +0.01, with z along the axis of Vzz; Au2's d orbitals hold 9.57 electrons, and dxy + dx²−y² − (dxz + dyz)/2 − dz² is 0.00, with z along the axis of Vzz. These counts move charge from anions to cations, so they compare only between sites with like neighbours, and to about 0.03 electron. A positive imbalance makes Vzz more positive, but uneven p orbitals, which aren't counted, often outweigh it.", "The isomer shift is against a source in Pt, from the density at the nucleus by a straight line that is fitted to the measured shifts of 12 sites. It misses those by nearly a fifth of their range, so the shift isn't given as a value."]}, "run_times": {"this_property": ["r²SCAN single point with electric field gradients (10 atoms, 1,960 k-points): 80 s on 4 vCPUs (Intel Xeon).", "r²SCAN single point with electric field gradients on a coarser k-mesh as a check (10 atoms, 968 k-points): 28 s on 4 vCPUs (Intel Xeon).", "r²SCAN single point (10 atoms, 432 k-points): 21 s on 4 vCPUs (AMD EPYC).", "Together these used 8.6 vCPU-minutes."]}}